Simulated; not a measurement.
{"what": "the O 1s, Si 2p and Hf 4f XPS lines at a defect", "defect": "interstitial H", "place": "2.1 Å into the amorphous SiO₂ from interface 1, amorphous HfO₂ under amorphous SiO₂", "stack": "amorphous HfO₂ on amorphous SiO₂", "series": ["XPS lines: interstitial H beside site 44 in a stack of amorphous HfO₂ on amorphous SiO₂, and in stacks of the same bonding, by the share of Zr among Hf and Zr", "XPS lines: interstitial H in a stack of amorphous HfO₂ on amorphous SiO₂, by its depth at interface 1, amorphous HfO₂ under amorphous SiO₂"], "model": "The clean cell has 225 atoms and is 11.0 × 11.0 Å in the plane. It repeats 12 Å of amorphous HfO₂ and 12 Å of amorphous SiO₂, with no vacuum. The periodic stack has 12 Å of amorphous HfO₂ and 12 Å of amorphous SiO₂, with two abrupt interfaces and no hydrogen. Both glasses were melted and quenched together, with walls to keep their cations from mixing, on the learned potential NEP89, and then annealed on the learned potential PET-MAD, while a restraint kept the layers from polarising along the normal. This one was chosen from 12 that r²SCAN relaxed, by their energies, gaps, built-in fields and odd coordinations. r²SCAN aged it by keeping whichever of 441 local disturbances lowered it, and relaxed its atoms and its period at a fixed area. It is one model of many possible local structures.", "method": "XPS binding energies by ΔSCF in VASP 6.6.1, with plane waves to 420 eV and PAW potentials, in the screened hybrid HSE06, the meta-GGA r²SCAN and the GGA PBEsol, each self-consistent. A binding energy is the total energy with one core electron taken from one atom, less the ground state's, with the atoms held. The valence electrons relax about the hole. The hole is spherical and has no spin, and the other core electrons are frozen, so there are no multiplets, spin–orbit splittings, satellites or widths. The structures were relaxed beforehand in our DFT code's HSE06. The runs have the one k-point (¼, ¼, ¼). The electron leaves the cell, and the hole's periodic images are removed by this study's own solution of Komsa and Pasquarello's model, with the layers' calculated optical permittivities. That leaves a lone hole at its nearest interface, with the thick layer on each side going on for ever, and with any layer of under 8.5 Å between them as it is. No layer has free carriers. The defect has the lowest form that a search found near its site, from starts that were built by rule or proposed by learned potentials. It's named as it was built, and its bonds show what it became. Only a few of the added and near atoms have a hole. Most near ones were picked for a bond to an added atom or for the largest change of their potential in our DFT code, so they aren't typical. Each charge has the spin that a search for lower electronic states found in our DFT code, and keeps it with the hole. Of the charges that stayed at the defect, those given are up to three that HSE06 has lowest as the Fermi level crosses the gap of amorphous HfO₂, with the one at its top, and the neutral one of a bare O vacancy. None under −4 was tried, and those over +4 only for some impurities and added protons. The defect's own images are removed by that model too, with static permittivities, and its cell is lined up with the clean stack at the far atoms. The PAW files are H, Hf_sv_GW, O and Si_GW. VASP's warning from BRMIX comes once, as a charged cell's run starts from neutral atoms' densities, and is harmless there. Where mixing didn't settle, a run went on by direct minimisation, and any error from FEXCP is that first try's.", "known_errors": "Against measurements, this study's HSE06 values (r²SCAN's at metals) were off on average by 0.32 eV (28.4%) in 55 shifts of atoms at interfaces or defects (with the right sign in 50 of the 51 of 0.3 eV or more), 0.33 eV (12.1%) in 16 shifts between layers (with the right sign in 16 of the 16 of 0.3 eV or more) and 0.42 eV (42% of a typical shift of 1 eV) in 38 lines counted from another element's or from a metal's Fermi level. Our marks are 25% with nine right signs in ten for each of the first two groups, and 0.5 eV for the third. By those, the first misses. Without GeO₂'s values, whose miss led us to change Ge's PAW file, the first group was 0.29 eV (26.6%) off, and the first misses. 49 more measured values have no calculated one. A measured peak's assignment to a bonding is itself often inferred, and some were measured on another shell, as Ga's and Ge's 3d. Of the shifts in the first two groups, O's 12 were 0.50 eV (32.1%) off; Si's 36 were 0.20 eV (10.8%) off. As a test of the frozen core, HSE06's shifts between gas molecules were set against all-electron ΔSCF in PySCF: O 1s was, on average over 15 shifts, 0.02 eV (1%) off; Si 2p was, on average over 5 shifts, 0.26 eV (12%) too large; Hf 4f was, on average over 3 shifts, 0.29 eV (21%) too large. In r²SCAN, a cell of twice the area moved six shifts in three clean stacks by up to 0.04 eV (4% of a shift of 1 eV), and a 4 × 4 mesh of k-points by up to 0.01. A shift between two layers includes this model's interface dipole. Its error can only be judged from the band offsets, which have the functional's own error too. In our DFT code's HSE06 its barrier for holes from amorphous HfO₂ into amorphous SiO₂, as a mean over its interfaces, is 0.37 eV (36%) under the median of 2 laboratories' measurements. Over this study's defects the size checks average 0.02, 0.03 and 0.07 eV at charges 0, ±1 and ±2 (about 9, 3 and 6% of the initial-state changes), though far-reaching forms have none. At ±3 and ±4, where few have one, the correction for the defect's images averages 0.4 eV (25%). No higher charge has one, so those are the least sure. ", "conventions": "A shift is positive where the binding energy is higher, and counts from a layer's mean line in the clean stack: O 1s and Hf 4f from that of the amorphous HfO₂ and Si 2p from that of the amorphous SiO₂. A mean line is that of the layer's regular inner atoms, with their mean initial state and the mean screening of up to three of them. A shift's initial-state part is that of the core's Kohn–Sham level in the ground state, and its final-state part is the rest, which comes from how the hole is screened. Each binding energy is calculated as a difference from the same line in a gas, and put on an absolute scale by the measured O 1s at 539.9 eV in H₂O (as given in Huang, J. Chem. Theory Comput., 20, 7990, 2024) and Si 2p at 107.3 eV in SiH₄ (as given in Ozaki, arXiv:1607.05544, 2016). A shift uses no measured value. The valence edge of amorphous HfO₂ is its bulk's, at the layer's middle in the clean stack, in each functional's own bands, and a crystal's includes spin–orbit coupling. Its distance from this cell's last filled level is our DFT code's, with r²SCAN's for PBEsol. A measurement from the Fermi level is higher by that level's height over the edge. An IAO charge is an atom's charge in our DFT code's intrinsic atomic orbitals, in HSE06, without the hole. Atoms keep their numbers in the clean stack. A depth counts from the plane that divides two layers, which an interface's own atoms can lie on either side of. Interface 1 is amorphous HfO₂ under amorphous SiO₂. Interface 2 is amorphous HfO₂ over amorphous SiO₂. Added atoms follow the last. A change is an atom's binding energy with the defect, less its own in the clean stack. Places in Å count from the defect's centre, with z across the layers. A size check is what a cell of twice the area, relaxed again, would add to a line's initial-state part, going by the potential at that atom in our DFT code's HSE06. The values don't include it.", "mean_lines_of_the_clean_stack": [{"line": "Hf 4f", "layer": "amorphous HfO₂", "inner_atoms": 22, "of_which_a_hole_counts_in_the_mean": 3, "shift_eV": "the zero", "Hf 4f binding energy from the valence edge of amorphous HfO₂, less that of gaseous HfF₄ from the vacuum, eV": {"HSE06": -11.5, "r²SCAN": -10.71, "PBEsol": -10.43}, "standard_deviation_of_their_initial_state_shifts_in_PBEsol_eV": 0.26, "slope_of_the_layer's_initial_state_shifts_along_z_in_PBEsol_eV_per_nm": -0.24, "part of the line that is screening by the other layers, in the continuum model, eV": 0.05}, {"line": "O 1s", "layer": "amorphous HfO₂", "inner_atoms": 38, "of_which_a_hole_counts_in_the_mean": 3, "shift_eV": "the zero", "O 1s binding energy from the valence edge of amorphous HfO₂, eV": {"HSE06": 527.54, "r²SCAN": 528.27, "PBEsol": 528.68}, "standard_deviation_of_their_initial_state_shifts_in_PBEsol_eV": 0.28, "slope_of_the_layer's_initial_state_shifts_along_z_in_PBEsol_eV_per_nm": -0.24, "part of the line that is screening by the other layers, in the continuum model, eV": 0.06}, {"line": "Si 2p", "layer": "amorphous SiO₂", "inner_atoms": 16, "of_which_a_hole_counts_in_the_mean": 3, "shift_eV": "the zero", "Si 2p binding energy from the valence edge of amorphous HfO₂, eV": {"HSE06": 100.16, "r²SCAN": 100.88, "PBEsol": 100.97}, "standard_deviation_of_their_initial_state_shifts_in_PBEsol_eV": 0.2, "slope_of_the_layer's_initial_state_shifts_along_z_in_PBEsol_eV_per_nm": -0.17, "part of the line that is screening by the other layers, in the continuum model, eV": -0.11}, {"line": "O 1s", "layer": "amorphous SiO₂", "inner_atoms": 34, "of_which_a_hole_counts_in_the_mean": 3, "shift_eV": {"HSE06": 1.75, "r²SCAN": 1.81, "PBEsol": 1.71}, "O 1s binding energy from the valence edge of amorphous HfO₂, eV": {"HSE06": 529.28, "r²SCAN": 530.08, "PBEsol": 530.39}, "standard_deviation_of_their_initial_state_shifts_in_PBEsol_eV": 0.18, "slope_of_the_layer's_initial_state_shifts_along_z_in_PBEsol_eV_per_nm": -0.17, "part of the line that is screening by the other layers, in the continuum model, eV": -0.1}], "the_same_atoms_in_the_clean_stack": [{"atom": "O44", "place": "1.5 Å into the amorphous SiO₂ from interface 1", "bonds_angstrom": {"Si154": 1.6, "Hf36": 2.008}, "bond_angles_degrees": [100], "iao_charge": -0.86, "O 1s shift, eV": {"HSE06": 0.06, "r²SCAN": 0.09, "PBEsol": 0.07}, "parts_of_PBEsol's_shift_eV": {"initial_state": -0.7, "final_state": 0.77}}, {"atom": "Si136", "place": "2.2 Å into the amorphous SiO₂ from interface 1", "bonds_angstrom": {"O48": 1.607, "O173": 1.615, "O88": 1.653, "O207": 1.665}, "iao_charge": 1.79, "Si 2p shift, eV": {"HSE06": -0.02, "r²SCAN": -0.05, "PBEsol": -0.07}, "parts_of_PBEsol's_shift_eV": {"initial_state": 0.18, "final_state": -0.25}}, {"atom": "Hf36", "place": "0.3 Å into the amorphous HfO₂ from interface 1", "bonds_angstrom": {"O210": 1.921, "O44": 2.008, "O177": 2.057, "O114": 2.168, "O207": 2.176, "O162": 2.265}, "iao_charge": 1.56, "Hf 4f shift, eV": {"HSE06": -0.2, "r²SCAN": -0.18, "PBEsol": -0.17}, "parts_of_PBEsol's_shift_eV": {"initial_state": -0.37, "final_state": 0.2}}], "with_the_defect": [{"charge": "+1", "net_spin_moment_mu_B": 0, "Fermi levels at which our DFT code's HSE06 has it lowest of the charges that stayed at the defect, in eV over the valence edge of amorphous HfO₂ where that layer comes nearest, in a gap of 5.55 eV": [0.0, 3.76], "place": "2.1 Å into the amorphous SiO₂ from interface 1", "new_bonds_angstrom": {"O44–H226": 0.96}, "atoms_with_a_hole": [{"atom": "O44", "which": "bonded to the added H", "place": "1.6 Å into the amorphous SiO₂ from interface 1", "bonds_angstrom": {"H226": 0.963, "Si154": 1.674, "Hf36": 2.233}, "bond_angles_degrees": [96, 118, 130], "iao_charge": -0.78, "O 1s shift, eV": {"HSE06": 3.67, "r²SCAN": 3.68, "PBEsol": 3.46}, "parts_of_PBEsol's_shift_eV": {"initial_state": 1.87, "final_state": 1.59}, "change_eV": {"HSE06": 3.62, "r²SCAN": 3.59, "PBEsol": 3.39}, "parts_of_PBEsol's_change_eV": {"initial_state": 2.57, "final_state": 0.82}, "size_check_eV": -0.14}, {"atom": "Si136", "which": "3.4 Å from the defect's centre", "place": "2.3 Å into the amorphous SiO₂ from interface 1", "bonds_angstrom": {"O48": 1.598, "O173": 1.61, "O207": 1.651, "O88": 1.652}, "iao_charge": 1.8, "Si 2p shift, eV": {"HSE06": 0.25, "r²SCAN": 0.22, "PBEsol": 0.18}, "parts_of_PBEsol's_shift_eV": {"initial_state": 0.41, "final_state": -0.23}, "change_eV": {"HSE06": 0.27, "r²SCAN": 0.26, "PBEsol": 0.25}, "parts_of_PBEsol's_change_eV": {"initial_state": 0.22, "final_state": 0.03}, "size_check_eV": -0.16}, {"atom": "Hf36", "which": "2.9 Å from the defect's centre", "place": "0.4 Å into the amorphous HfO₂ from interface 1", "bonds_angstrom": {"O210": 1.917, "O177": 2.007, "O114": 2.065, "O207": 2.101, "O44": 2.233, "O162": 2.277}, "iao_charge": 1.57, "Hf 4f shift, eV": {"HSE06": 0.51, "r²SCAN": 0.51, "PBEsol": 0.47}, "parts_of_PBEsol's_shift_eV": {"initial_state": 0.27, "final_state": 0.2}, "change_eV": {"HSE06": 0.71, "r²SCAN": 0.69, "PBEsol": 0.64}, "parts_of_PBEsol's_change_eV": {"initial_state": 0.65, "final_state": -0.01}, "size_check_eV": -0.03}], "near_atoms_angstrom": {"H226": [0.0, 0.0, 0.0], "O44": [0.62, 0.59, -0.44], "Si154": [2.24, 0.16, -0.46], "O110": [0.6, 0.23, 2.55], "O206": [2.25, -1.4, -0.29], "O200": [-1.44, -1.26, 1.87], "Hf36": [0.57, 1.48, -2.48], "O210": [0.03, -0.27, -3.03], "O88": [-1.08, 2.88, 0.06], "O173": [0.99, 2.67, 1.58], "Si152": [-0.7, -0.55, 3.15], "O197": [3.1, 0.94, 0.62], "O192": [-3.29, -0.3, 0.3], "O162": [2.63, 0.67, -1.94], "Si136": [0.5, 3.35, 0.21], "O207": [1.27, 3.01, -1.22], "Si144": [1.2, 1.73, 2.88]}, "PBEsol's initial-state changes of the near atoms' lines, with no hole, eV": {"O44 1s": 2.57, "Si154 2p": 1.03, "O110 1s": 0.48, "O206 1s": 0.65, "O200 1s": 0.48, "Hf36 4f": 0.65, "O210 1s": 0.38, "O88 1s": 0.36, "O173 1s": 0.42, "Si152 2p": 0.39, "O197 1s": 0.61, "O192 1s": 0.32, "O162 1s": 0.51, "Si136 2p": 0.22, "O207 1s": 0.35, "Si144 2p": 0.38}}, {"charge": "−1", "net_spin_moment_mu_B": 0, "Fermi levels at which our DFT code's HSE06 has it lowest of the charges that stayed at the defect, in eV over the valence edge of amorphous HfO₂ where that layer comes nearest, in a gap of 5.55 eV": [3.77, 5.55], "place": "0.9 Å into the amorphous SiO₂ from interface 1", "new_bonds_angstrom": {"Hf36–H226": 1.96, "O44–Si136": 1.81, "Si136–H226": 1.59}, "broken_bonds_angstrom": {"Si136–O207": 2.76}, "atoms_with_a_hole": [{"atom": "O44", "which": "2.2 Å from the defect's centre", "place": "1.8 Å into the amorphous SiO₂ from interface 1", "bonds_angstrom": {"Si154": 1.642, "Si136": 1.814, "Hf36": 2.206}, "bond_angles_degrees": [95, 99, 143], "iao_charge": -0.85, "O 1s shift, eV": {"HSE06": 1.37, "r²SCAN": 1.42, "PBEsol": 1.35}, "parts_of_PBEsol's_shift_eV": {"initial_state": 0.43, "final_state": 0.92}, "change_eV": {"HSE06": 1.31, "r²SCAN": 1.33, "PBEsol": 1.28}, "parts_of_PBEsol's_change_eV": {"initial_state": 1.13, "final_state": 0.15}, "size_check_eV": 0.05}, {"atom": "Si136", "which": "bonded to the added H", "place": "2.4 Å into the amorphous SiO₂ from interface 1", "bonds_angstrom": {"H226": 1.595, "O88": 1.644, "O173": 1.657, "O48": 1.681, "O44": 1.814}, "iao_charge": 1.65, "Si 2p shift, eV": {"HSE06": -0.36, "r²SCAN": -0.38, "PBEsol": -0.38}, "parts_of_PBEsol's_shift_eV": {"initial_state": 0.08, "final_state": -0.46}, "change_eV": {"HSE06": -0.33, "r²SCAN": -0.33, "PBEsol": -0.32}, "parts_of_PBEsol's_change_eV": {"initial_state": -0.11, "final_state": -0.21}, "size_check_eV": -0.13}, {"atom": "Hf36", "which": "bonded to the added H", "place": "0.4 Å into the amorphous HfO₂ from interface 1", "bonds_angstrom": {"H226": 1.961, "O207": 1.995, "O210": 2.002, "O177": 2.054, "O114": 2.155, "O44": 2.206, "O162": 2.425}, "iao_charge": 1.47, "Hf 4f shift, eV": {"HSE06": -0.68, "r²SCAN": -0.62, "PBEsol": -0.6}, "parts_of_PBEsol's_shift_eV": {"initial_state": -0.65, "final_state": 0.05}, "change_eV": {"HSE06": -0.48, "r²SCAN": -0.45, "PBEsol": -0.42}, "parts_of_PBEsol's_change_eV": {"initial_state": -0.28, "final_state": -0.14}, "size_check_eV": -0.11}], "near_atoms_angstrom": {"H226": [0.0, 0.0, 0.0], "Si136": [0.5, -0.13, 1.51], "Hf36": [1.01, -1.14, -1.24], "O44": [1.03, -1.74, 0.88], "O88": [-1.07, -0.35, 1.96], "O48": [0.91, 1.5, 1.45], "O207": [2.34, 0.16, -0.52], "O177": [-0.48, -0.27, -2.36], "O179": [-2.52, -1.65, -0.64], "O61": [-2.58, 1.53, 0.88], "O71": [-1.42, 2.52, -1.39], "Si122": [-2.2, 0.73, 2.25], "O173": [1.21, -0.36, 2.99], "Si148": [0.76, 3.02, 0.94], "Si131": [-1.94, 2.8, 0.09], "O210": [0.42, -2.97, -1.79], "O209": [1.14, 3.3, -0.59]}, "PBEsol's initial-state changes of the near atoms' lines, with no hole, eV": {"Si136 2p": -0.11, "Hf36 4f": -0.28, "O44 1s": 1.13, "O88 1s": -0.74, "O48 1s": -0.31, "O207 1s": -1.23, "O177 1s": -0.19, "O179 1s": -0.06, "O61 1s": -0.05, "O71 1s": -0.08, "Si122 2p": -0.53, "O173 1s": -0.75, "Si148 2p": -0.08, "Si131 2p": -0.05, "O210 1s": -0.28, "O209 1s": -0.12}}], "agreement_of_the_functionals_on_the_changes": {"margin": 0.1, "all methods": {"on_each_atom's_sign": {"agree": 6, "disagree": 0}, "on_each_pair's_order": {"agree": 14, "disagree": 0, "too_close_to_tell": 1}}, "r²SCAN against HSE06": {"on_each_atom's_sign": {"agree": 6, "disagree": 0}, "on_each_pair's_order": {"agree": 15, "disagree": 0}, "mean_difference": -0.00167, "mean_absolute_difference_as_percent_of_the_mean_size": 1.6, "mean_absolute_difference_in_changes_between_atoms_as_percent_of_their_mean_size": 1.7}, "PBEsol against HSE06": {"on_each_atom's_sign": {"agree": 6, "disagree": 0}, "on_each_pair's_order": {"agree": 14, "disagree": 0, "too_close_to_tell": 1}, "mean_difference": -0.0467, "mean_absolute_difference_as_percent_of_the_mean_size": 6.2, "mean_absolute_difference_in_changes_between_atoms_as_percent_of_their_mean_size": 6.6}}, "median minutes for one hole on 32 CPUs, with each functional starting from the last one's orbitals": {"PBEsol": 5.2, "r²SCAN": 5.3, "HSE06": 30.6}, "run_times": ["single points of the ground state in VASP, in PBEsol, then r²SCAN, then HSE06, 3 runs (225 to 226 atoms): 2,423 to 3,356 s each on 32 vCPUs (AMD EPYC).", "single points with a core hole in VASP, in PBEsol, then r²SCAN, then HSE06, 21 runs (225 to 226 atoms): 1,737 to 5,924 s each on 32 vCPUs (AMD EPYC, Intel Xeon)."]}